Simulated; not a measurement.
{"property": "capture of carriers at a defect's level", "host": "rutile SnO₂", "formula": "SnO2", "space_group": "P4_2/mnm", "defect": "Au on a site of Sn", "symbol": "Au_Sn", "level": "(+1/0)", "series": ["Capture at the levels of Au_Sn in rutile SnO₂", "Capture at the (+1/0) level of Au_Sn in rutile SnO₂, alone and with a neighbouring defect", "Capture at the (+1/0) level of defects on a site of Sn in rutile SnO₂", "Capture at the (+1/0) level of Au on a cation's site, in several hosts"], "method": "Every value is calculated by DFT, and not measured, in our plane-wave PAW DFT code. Each is under its method's name: the screened hybrid HSE06; DD-r²SCAN, which is r²SCAN with a share of 1/ε∞ = 0.243 of unscreened exact exchange; the middle-range hybrid HISS; or plain r²SCAN, whose gap is too narrow. The cell has 120 sites, on r²SCAN's lattice, with one mean-value k-point and smooth cutoffs centred on 510 eV (HSE06 and HISS) and 540 eV (DD-r²SCAN and r²SCAN). Each charge's start came from a search of many sites, shapes and spins in r²SCAN and HSE06. HSE06 relaxed those starts. To find two states that a downhill path joins, one charge's structure is then given the other charge and relaxed. Each method relaxed both states at those spins, and followed each along the line through the minima, with closed shells kept unpolarised. Lower electronic states were searched for at both minima's structures, and not at the other points. The points take a looser SCF tolerance than the default, which moved a test's energy by under 0.2 meV. Where the carrier leaves its orbital on the defect, the difference of the two curves is extended as a straight line. Levels have Kumagai and Oba's correction (Phys. Rev. B 89, 195205), and count from that method's own band edges. The ions beyond the cell are added, as a second vibration that a point charge displaces, to the relaxation energies, Huang–Rhys factors, light, barriers and cross-sections. Cross-sections follow Alkauskas, Yan and Van de Walle (Phys. Rev. B 90, 075202), on each method's anharmonic curves. All take HSE06's electron–phonon coupling with the bands within 26 meV of the edge, uncorrected for the cell's charge, and a point charge's Sommerfeld factor at HSE06's harmonic mean mass. That analysis is by our own code. There is no spin–orbit coupling, dispersion term, vibrational entropy or narrowing of the gap by vibrations.", "lab_check": {"result": "This kind missed most of the marks that were set before it was compared with measurements. Only its levels passed. The figures are HSE06's, mostly for Si, Ge and GaN, and no gate oxide or silicon nitride was checked.", "levels": "Passed in HSE06 and DD-r²SCAN, and missed in the other two. 55 of 57 were found, and missed by 0.13 eV on average (10% of the gap), and by up to 0.67. DD-r²SCAN's missed by 0.13, HISS's by 0.18 and r²SCAN's by 0.28. Differences within a host missed by 0.14 eV, which is 90% of their mean size, though those over 0.2 eV had the right sign in 93% of pairs. The only three in oxides (Ga₂O₃ and ZnO) were all about 0.4 eV too shallow (34 to 71% of their depth). HSE06's gaps of GaN and AlN are 8% too narrow, and the other hybrids' 5 to 16% too wide. Oxides' gaps may be further off.", "relaxation_energies": "Missed. 20 were too large by 0.17 eV on average (53% of the measured mean), as an offset and not a factor, and the other hybrids' were larger still. In GaN about 0.07 eV of that comes from how the measured ones are defined. Changes within a host were good to 28%, and those over 0.1 eV had the right sign in 96% of pairs. Ten phonon energies were 37% too low, largely as they leave out the ions beyond the cell.", "light": "Missed. All 16 energies were too low, by 0.45 eV on average (17%; DD-r²SCAN's missed by 12% and HISS's by 11%) and by up to 1.3 in ZnO, though changes over 0.2 eV within a host all had the right sign. Ten widths in GaN were within 11% on average, but their order was unreliable.", "cross_sections": "Missed badly. 30 of 44 got a value. The 16 that release under three times their relaxation energy were off by a median factor of 10, and by up to 10⁵. The other 14 were off by a median factor of about 6,000, and by up to 10¹⁰ or more, nearly all too low, as were all 7 at attractive centres.", "barriers": "Missed. The cross-sections' own had a value for only 11, which missed by 0.02 eV on average, or as much as their size. Of the 16 classical barriers on the curves, 8 were under 0.1 eV, and the rest were 0.12 to 2.3 eV. So a high barrier or a small cross-section here doesn't show that the real capture is slow."}, "known_error": "A random sample, of 69 levels of 25 defects, was repeated in HSE06 in a cell about twice as large, at one k-point. In gaps over 2 eV the levels moved by 0.3% of the gap on average, the relaxation energies by 1.5% of their mean and the barriers by 5% of theirs. In narrower gaps those were 1.3%, 7% and 27%, the last mostly in a few cases. Cross-sections typically moved under twofold, but at worst by over 10⁵ (in Ge). By the later, fuller set of those repeats, about one in nine distances between the minima, and one in seven Huang–Rhys factors, moved by 10% or more. Searching 26 crossings in all coordinates changed their barriers by about 20% of their mean, and lowered 5 by over 0.1 eV. In a small cell, VASP's HSE06 repeated 172 sums of the two relaxation energies to 0.3% of their mean in the wider gaps, and to 0.5% in the narrower. In one more it ended in another electronic state, and was 55% higher. A barrier that rests on an extended curve is rough. Searching 47 defects again, with three times the random moves, found a state that was over 0.1 eV lower at 5 of their 154 stable charges (3%), all in oxides.", "definitions": "Q is the mass-weighted distance along the straight line from the higher charge's minimum (x = 0) to the lower's (x = 1). A charge's relaxation energy is its energy at the other's structure above its own minimum. Its phonon energy is from the cell's curvature along Q about that minimum, and its Huang–Rhys factor counts the phonons in its relaxation. A barrier on the curves is the least classical energy at which the two states meet, with the carrier at its band's edge. Tunnelling or a crossing off the line can make a real activation energy far lower, and a repulsive centre's field adds to it. Marcus's is (released − λ)²/4λ, for the mean relaxation energy λ, where the two are within twofold. A capture is inverted if it releases more than the final charge's relaxation energy. Light's energies are vertical ones, between the level and that band's edge. They're given where they lie in the gap and both charges keep the carrier on the defect, and don't show that it glows. A width is at half height, for a Gaussian. It takes one vibration along the line for all those in the cell, and so is narrower than they would give wherever soft and stiff ones both take part. A cross-section is for direct capture by many phonons alone, into one final structure, and is the coefficient over √(3kT/m), with the density-of-states mass. It leaves out capture through excited or hydrogen-like states, other vibrations, Auger capture and light, so a real one can be far larger. The carrier is taken to be in its band, though many oxides trap holes by themselves. A host's atom between the sites, with an empty site beside it, has sometimes just swung aside by about 1 Å, with its bonds whole. A small v is a vacancy.", "notes_with_values_in_HSE06_unless_they_name_another_method": ["Some of these results are doubtful; see the notes after them."], "band_gap_eV": {"HSE06": 2.86, "DD-r²SCAN": 3.99, "HISS": 4.05, "r²SCAN": 1.78}, "level_above_valence_band_eV": {"HSE06": 1.88, "DD-r²SCAN": 2.29, "HISS": 2.34, "r²SCAN": 1.16}, "distance_between_the_minima_u½Å": {"HSE06": 1.76, "DD-r²SCAN": 1.78, "HISS": 1.8, "r²SCAN": 1.69}, "longest_move_of_an_atom_Å": {"HSE06": 0.2, "DD-r²SCAN": 0.2, "HISS": 0.21, "r²SCAN": 0.19}, "part_of_each_relaxation_energy_from_ions_beyond_the_cell_eV": 0.28, "states": [{"charge": 1, "net_spin_μB": 0, "structure_in_HSE06": "One Au lies on a 6-fold site of Sn, with 6 O at 1.99 to 2.00 Å.", "relaxation_energy_eV": {"HSE06": 1.14, "DD-r²SCAN": 1.2, "HISS": 1.28, "r²SCAN": 0.98}, "phonon_energy_meV": {"HSE06": 54, "DD-r²SCAN": 55, "HISS": 57, "r²SCAN": 51}, "Huang_Rhys_factor": {"HSE06": 20.0, "DD-r²SCAN": 20.0, "HISS": 21.0, "r²SCAN": 17.0}}, {"charge": 0, "net_spin_μB": 1, "structure_in_HSE06": "One Au lies on a 6-fold site of Sn, with 6 O at 2.01 to 2.20 Å.", "relaxation_energy_eV": {"HSE06": 1.16, "DD-r²SCAN": 1.24, "HISS": 1.32, "r²SCAN": 1.0}, "phonon_energy_meV": {"HSE06": 46, "DD-r²SCAN": 47, "HISS": 49, "r²SCAN": 44}, "Huang_Rhys_factor": {"HSE06": 23.0, "DD-r²SCAN": 24.0, "HISS": 25.0, "r²SCAN": 20.0}}], "electron_capture": {"reaction": "Au_Sn(+1) + e⁻ → Au_Sn(0)", "centre": "attractive", "energy_released_eV": {"HSE06": 0.98, "DD-r²SCAN": 1.7, "HISS": 1.71, "r²SCAN": 0.62}, "barrier_rests_on_an_extended_curve_in": "HSE06, DD-r²SCAN, HISS and r²SCAN", "barrier_on_the_curves_eV": {"HSE06": 0.01, "DD-r²SCAN": 0.04, "HISS": 0.03, "r²SCAN": 0.04}, "Marcus's_barrier_eV": {"HSE06": 0.01, "DD-r²SCAN": 0.05, "HISS": 0.03, "r²SCAN": 0.04}, "emitted_light_eV": {"DD-r²SCAN": 0.46, "HISS": 0.39}, "absorbed_light_that_frees_the_carrier_eV": {"HSE06": 2.12, "DD-r²SCAN": 2.9, "HISS": 2.99, "r²SCAN": 1.6}, "direct_multiphonon_cross_section_at_300_K_cm²": {"HSE06": 1.3e-14, "DD-r²SCAN": 6.9e-15, "HISS": 9.4e-15, "r²SCAN": 4.1e-15}, "its_range_among_the_hybrids_in_decades": 0.3, "in_HSE06": {"coupling_eV_per_u½Å": 0.032, "coupling_taken_at": "Au_Sn(0)", "Sommerfeld_factor_at_300_K": 7.0, "coefficient_at_300_K_cm³_per_s": 3.3e-07, "cross_section_cm²": {"150 K": 2.9e-14, "450 K": 8.2e-15}, "its_activation_energy_near_300_K_eV": -0.03}}, "hole_capture": {"reaction": "Au_Sn(0) + h⁺ → Au_Sn(+1)", "centre": "neutral", "energy_released_eV": {"HSE06": 1.88, "DD-r²SCAN": 2.29, "HISS": 2.34, "r²SCAN": 1.16}, "barrier_on_the_curves_eV": {"r²SCAN": 0.01}, "Marcus's_barrier_eV": {"HSE06": 0.12, "DD-r²SCAN": 0.23, "HISS": 0.21, "r²SCAN": 0.01}, "emitted_light_eV": {"HSE06": 0.74, "DD-r²SCAN": 1.09, "HISS": 1.06, "r²SCAN": 0.17}, "its_width_at_0_K_eV": {"HSE06": 0.56, "DD-r²SCAN": 0.58, "HISS": 0.6}, "absorbed_light_that_frees_the_carrier_eV": {"DD-r²SCAN": 3.53, "HISS": 3.66}, "doubts_on_the_cross_section": "The coupling along the line is very weak, as it is where symmetry forbids it, so other vibrations, or a band just past the edge, may carry the capture.", "direct_multiphonon_cross_section_at_300_K_cm²": {"HSE06": 4.4e-21, "DD-r²SCAN": 2.6e-22, "HISS": 5.1e-22}, "its_range_among_the_hybrids_in_decades": 1.2, "in_HSE06": {"coupling_eV_per_u½Å": 0.0005, "coupling_taken_at": "Au_Sn(0)", "Sommerfeld_factor_at_300_K": 1.0, "coefficient_at_300_K_cm³_per_s": 4.4e-14, "cross_section_cm²": {"150 K": 3.1e-21, "450 K": 7.1e-21}, "its_activation_energy_near_300_K_eV": 0.03}}, "agreement_between_methods": {"the_level_lies": {"in the gap's upper half": "HSE06, DD-r²SCAN, HISS and r²SCAN"}, "the_lower_barrier_on_the_curves_is": {"the electron's": "HSE06, DD-r²SCAN and HISS", "neither, within 0.05 eV or both too high": "r²SCAN"}, "the_electron's_capture_is": {"not inverted": "HSE06 and r²SCAN", "inverted": "DD-r²SCAN and HISS"}, "the_hole's_capture_is": {"inverted": "HSE06, DD-r²SCAN, HISS and r²SCAN"}, "range_of_λ_among_the_hybrids_as_percent_of_its_mean": 12}, "atoms_in_HSE06": {"orbital_that_takes_the_carrier": "By Löwdin's projections at x = 0.5 and one k-point, which can make like atoms differ, it has 34% on Au1 (mostly d), 19% on O3 (mostly p) and 19% on O4 (mostly p), and 1% on the half of the atoms that is furthest from the defect.", "bonds_and_near_distances_that_change_most_Å_from_+1_to_0": ["O3–Au1 1.998 → 2.195", "O4–Au1 1.998 → 2.195", "Sn4–O3 2.127 → 2.017", "Sn3–O4 2.127 → 2.017", "O3–Sn1 2.091 → 2.014", "O4–Sn2 2.091 → 2.014"], "columns": "atom | place at x = 0, in Å from the defect's middle | move to x = 1, in Å | moments at x = 0 and 1, in μB | Bader charges likewise", "nearest_atoms": ["Au1 | 0.00 0.00 0.00 | 0.00 0.00 0.00 | 0.00 0.41 | 1.83 1.60", "O1 | -1.41 -1.41 0.00 | -0.01 -0.01 0.00 | 0.00 0.02 | -1.10 -1.14", "O2 | 1.41 1.41 0.00 | 0.01 0.01 0.00 | 0.00 0.02 | -1.10 -1.14", "O3 | -0.90 0.89 -1.55 | -0.07 0.08 -0.17 | 0.00 0.20 | -1.09 -1.18", "O4 | 0.90 -0.89 1.55 | 0.07 -0.08 0.17 | 0.00 0.20 | -1.09 -1.18", "O5 | -0.90 0.89 1.55 | 0.01 -0.01 0.04 | 0.00 0.03 | -1.09 -1.14", "O6 | 0.90 -0.89 -1.55 | -0.01 0.01 -0.04 | 0.00 0.03 | -1.09 -1.14", "Sn1 | 0.00 0.00 -3.21 | -0.02 0.02 0.00 | 0.00 0.01 | 2.63 2.64", "Sn2 | 0.00 0.00 3.21 | 0.02 -0.02 0.00 | 0.00 0.01 | 2.63 2.64", "Sn3 | 2.40 -2.40 1.59 | -0.01 0.00 0.03 | 0.00 0.01 | 2.63 2.63", "Sn4 | -2.40 2.40 -1.59 | 0.01 0.00 -0.03 | 0.00 0.01 | 2.63 2.63", "O7 | -3.27 1.44 -3.19 | -0.06 0.04 -0.04 | 0.00 0.01 | -1.31 -1.32"]}, "curves_in_HSE06": {"columns": "x | Q in u½Å | the cell's energy in eV above its own minimum, of Au_Sn(+1) | of Au_Sn(0). Brackets mark a point that the curve leaves out, as one charge's electrons are changing their state there or before it, and a dash one that wasn't obtained.", "points": ["-1.32 | -2.33 | 2.642 | –", "-1.02 | -1.79 | 1.435 | –", "-0.71 | -1.24 | 0.632 | –", "-0.38 | -0.67 | 0.167 | (1.262)", "0.00 | 0.00 | 0.000 | (0.881)", "0.25 | 0.44 | 0.063 | 0.487", "0.50 | 0.88 | 0.238 | 0.210", "0.75 | 1.32 | 0.509 | 0.051", "1.00 | 1.76 | 0.861 | 0.000", "1.41 | 2.49 | 1.582 | 0.128", "1.90 | 3.34 | 2.595 | 0.581", "2.42 | 4.26 | (3.743) | 1.378", "3.00 | 5.28 | (4.937) | 2.570"]}, "host_crystal": {"primitive_cell_Å": ["0.0000 0.0000 3.2007", "4.7596 0.0000 0.0000", "0.0000 4.7596 0.0000"], "supercell_matrix": [[-2, 2, -1], [2, -1, -2], [-2, -2, 1]], "nearest_image_Å": 12.4, "means_over_directions_in_r²SCAN": {"optical_permittivity": 4.12, "static_permittivity": 11.2, "mean_longitudinal_optical_phonon_meV": 79}, "masses_of_one_band_and_valley_in_HSE06": {"electron": {"density_of_states": 0.23, "harmonic_mean": 0.23}, "hole": {"density_of_states": 1.4, "harmonic_mean": 1.4}}}, "notes_on_the_results": {"notes_with_values_in_HSE06_unless_they_name_another_method": ["In HSE06 and r²SCAN the carrier changes its orbital on the defect between the minima. The curves keep to one orbital, so barriers beyond that change are less sure."]}, "run_times": ["HSE06 relaxation and search for lower electronic states in our DFT code, 3 runs (120 atoms): 18 to 26 s each on one H100.", "HSE06 in our DFT code: both charges' relaxations, the points of both curves, and the searches for lower electronic states (120 atoms): 210 s on one H100.", "HSE06 relaxation of the perfect supercell, and band edges in the primitive cell, in our DFT code (120 atoms): 16 s on one H200.", "HSE06 electron–phonon couplings with the band edges in our DFT code (120 atoms): 99 s on one H100.", "DD-r²SCAN in our DFT code: both charges' relaxations, the points of both curves, and the searches for lower electronic states (120 atoms): 190 s on one H100.", "DD-r²SCAN relaxation of the perfect supercell, and band edges in the primitive cell, in our DFT code (120 atoms): 12 s on one H200.", "HISS in our DFT code: both charges' relaxations, the points of both curves, and the searches for lower electronic states (120 atoms): 257 s on one H100.", "HISS relaxation of the perfect supercell, and band edges in the primitive cell, in our DFT code (120 atoms): 22 s on one H200.", "r²SCAN in our DFT code: both charges' relaxations, the points of both curves, and the searches for lower electronic states (120 atoms): 626 s on 32 vCPUs (Intel Xeon 6975P-C).", "r²SCAN relaxation of the perfect supercell, and band edges in the primitive cell, in our DFT code (120 atoms): 14 s on 32 vCPUs (Intel Xeon)."]}